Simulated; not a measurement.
{"title": "Selective deposition: binding and first reactions of BuSH [butanethiol] on GaN(0001), with OH on three in four of the top Ga atoms and H₂O on the rest", "notation": "A star marks what is bound to the surface.", "series": [{"series": "Selective deposition: BuSH [butanethiol] on each surface", "what_changes": "the surface"}, {"series": "Selective deposition: each inhibitor on GaN(0001), with OH on three in four of the top Ga atoms and H₂O on the rest", "what_changes": "the inhibitor"}], "method": {"slab": "The slab was cut from the bulk crystal, with 4 bilayers, and H on three in four of the back's N atoms, which fills its bands. The lowest 2 bilayers and those H are held. The top's arrangement is the lowest in DFT of several that annealing with the learned potential PET-MAD-S proposed. For this record DFT relaxed all but the 57 held atoms of the slab's 132 (Ga₄₈N₄₈H₂₄O₁₂), in a periodic cell of 11.01 by 11.01 Å at 120° (1.05 nm²) that is 32.5 Å high.", "dft": "Plane-wave PAW DFT, with a cutoff of 540 eV (around which the plane waves fade out), a 2×2 mesh of k-points shifted from Γ by 0.5 and 0.5 of a step, Gaussian smearing of 0.01 eV and a dipole correction. Each gas is one molecule in a box, at the same cutoff. Structures were converged on r²SCAN+rVV10's own forces, to 0.03 eV/Å unless a doubt says otherwise, by our optimiser, in which a learned potential only chooses the next point. Each energy is then a single point with a search for lower electronic states, magnetic ones included. The values in HSE06-D3(BJ), optB88-vdW, rev-vdW-DF2 and ωB97M-V are such single points on r²SCAN+rVV10's structures, and not those methods' own minima or saddles.", "search_for_poses": "Poses of the whole molecule were proposed by the learned potential PET-MAD-S 1.6.0 and another learned potential, from 240 starts and by brief heating. DFT relaxed 6 of the lowest. The bound state is the lowest that stayed whole, of those and of the reactions' own starts, and a lower one may exist.", "search_for_reactions": "The sorts of reaction were chosen by rule, from the molecule's groups and the face's sites. Each was searched with the potential PET-MAD (PET-MAD-S 1.6, learned from r²SCAN without spin), with D3(BJ) added, from many docked starts at a few sites of each kind and from the lowest poses, by climbing from half-made bonds and by driving them. A second search with a learned potential proposed further paths. DFT followed the likeliest paths of the likeliest sorts, going by their tops and by how firmly their products are held. A product is its own path's, and a lower one may lie at another site. A saddle has a negative curvature in DFT, and was followed down on both sides. No barrier was searched for between the gas, the bound state and a path's own start, unless its outcome or doubts say so. A lower path, or another reaction altogether, may exist.", "warnings": "The optimiser's points go through the program's interface for dynamics, which can warn of a trajectory's energy whenever the search jumps to an unrelated structure. A real change of electronic state at a given structure shows against its single point, and is then listed as a doubt.", "states": "All of these are r²SCAN+rVV10's, unless a key names another method. An atom's number is its place in the cell, and a bonded neighbour is any atom within about 1.3 times the sum of the covalent radii, which at a saddle can be a mere contact. Energies count from the surface before the step, with any arriving gas far away. An imaginary wavenumber is from DFT's curvature along a direction that the optimiser's model gave, so its size is a lower limit. A slab's gap and edges are those of the whole thin slab at its k-points, surface states and underside included, so they aren't the material's own. Those points omit Γ, so they can overstate even the slab's gap, and serve only to compare states. Where a molecule has no bound empty level, its LUMO is a state of its box. The dipole is the whole cell's, and is positive where its positive end is on top. Lists of vibrations hold the other atoms still, and so can give a smaller imaginary one. Positions are those of the molecule and the atoms that hold it, with the vacuum along +z."}, "known_errors": ["This method's transition states missed our check against measurements: r²SCAN+rVV10 put 18 of 19, mostly of small molecules on silicon and metals, lower against the gas than experiments do, and was off by 0.38 eV on average (76% of their mean size, or 3.7 decades in a rate at 250 °C), and rev-vdW-DF2 by 0.30 eV (59%). A second check judged r²SCAN+rVV10's mean errors by pass marks that we fixed beforehand. Its measurements are mostly of small molecules, and its desorptions mostly of weakly bound ones, near 200 K. The 55 free-energy barriers to desorption from metals were 22% off, mostly too high, which passes, but is no better than guessing one value for all (rev-vdW-DF2 was 30% off, mostly too low, and misses). Without Au and Ag r²SCAN+rVV10's error is 32%, which would miss. The 31 on bare oxides and graphite were 18% off, which passes (rev-vdW-DF2 was 29% off, and misses). The 20 prefactors of desorption were 1.5 decades off, mostly too high, which only just passes, but is no better than guessing one value for all. The 16 free-energy barriers to a first reaction on metals were 26% off, mostly too low, which misses (rev-vdW-DF2 was 26% off, mostly too low, and misses). The 14 free-energy barriers to a layer's decomposition on metals were 51% off, mostly too high, which misses, and is no better than guessing one value for all (rev-vdW-DF2 was 50% off, and misses). The worst was four times too high, in a perfect layer that left its fragments no free site, and 3 more layers gave no value. The 10 chances that a precursor reacts at a collision were 4.2 decades off, too high in 8, which misses, and is no better than guessing one value for all (rev-vdW-DF2 was 4.0 decades off, too high in 8, and misses). About half of those references are our estimates from the dose that saturates a face, whereas the calculation is for its best site. The 12 chances that H₂ or CH₄ reacts at a collision with a metal were 1.6 decades off, too high in 12, which passes (rev-vdW-DF2 was 1.0 decades off, too high in 10, and passes). The 43 full layers' densities were 27% off, which misses. On metals the outcome was right for 42 of 43 molecules that react on heating, and 18 of 27 that leave whole, which misses. Another 5 of its slowest cases hadn't ended. No rate was checked for a precursor of Mo, Ru or Hf, on a native oxide, or for any precursor on a layer.", "In r²SCAN+rVV10, 39 bound states moved by 0.02 eV on average (1% of the binding), and by 0.2 eV at most. The tops of 34 fastest reactions moved by 0.11 eV (11% of the barrier): four were lower by 0.1 to 0.5 eV, and three were higher, the worst by 0.8 and 1.2 eV. Once a slower reaction's top fell by 0.5 eV, which made it the fastest. Both searches share their potentials and their rules for sites, so they can miss the same path.", "Outside the rates, energies are electronic ones, extrapolated to no smearing, with no zero-point, thermal or entropy terms and no spin–orbit coupling. They hold for this slab and coverage, and the slab's size wasn't varied for this case.", "The face is one ideal slab, without steps, defects or impurities other than any that its description names, and it carries one such molecule in each cell.", "These are calculated steps on ideal slabs, and no forecast of whether or where a film grows, even where the methods agree. A rule that we built on such steps called 22 of 50 published cases of selective deposition rightly (44%), where always saying “no selectivity” gets 25.", "The GaN slab isn't in its lowest form. The values here count from the slab as it was prepared, unless they say otherwise."], "doubts": ["The slab is undoped, so the field of the crystal's spontaneous polarisation isn't screened by carriers."], "binding": {"value": {"quantity": "adsorption energy, which is negative where it binds. With its sign turned it's the barrier to desorption, if none lies in the way of adsorption", "eV": {"r²SCAN+rVV10": -0.66, "HSE06-D3(BJ)": -0.67, "optB88-vdW": -0.75, "rev-vdW-DF2": -0.58, "ωB97M-V": -0.61}, "agreement": "The slab's 5 methods with dispersion agree on the sign, and span 0.17 eV, or 26% of r²SCAN+rVV10's value."}, "relaxed_poses_above_the_lowest_in_r²SCAN+rVV10_eV": "0.00, 0.03, 0.04, 0.08, 0.10, 0.11. These are the relaxations' own energies, before any search for a lower magnetic state.", "held_by": "1 hydrogen bond between its S and the face's H and 1 hydrogen bond between its H and the face's O", "shortest_distances_Å": {"its S to the face's H": 2.25, "its H to the face's O": 2.01}, "states": {"the surface alone": {"bonded_neighbours_Å": {"O117": "H118 0.97, Ga90 1.85", "H128": "O127 0.96"}, "bader_charges_e": {"O117": -1.26, "H128": 0.58}, "gap_eV": {"r²SCAN+rVV10": 3.03, "HSE06-D3(BJ)": 3.76}, "band_edges_from_the_vacuum_eV": {"r²SCAN+rVV10": {"highest_filled": -6.6, "lowest_empty": -3.56}, "HSE06-D3(BJ)": {"highest_filled": -7.2, "lowest_empty": -3.44}}, "dipole_e_Å": -1.27}, "the free molecule": {"bonded_neighbours_Å": {"S137": "H147 1.34, C136 1.82", "H147": "S137 1.34"}, "bader_charges_e": {"S137": 0.0, "H147": -0.06}, "homo_lumo_gap_eV": {"r²SCAN+rVV10": 5.37, "HSE06-D3(BJ)": 5.76}}, "the bound molecule": {"bonded_neighbours_Å": {"O117": "H118 0.97, Ga90 1.85", "H128": "O127 0.98", "S137": "H147 1.36, C136 1.83", "H147": "S137 1.36"}, "bader_charges_e": {"O117": -1.26, "H128": 0.58, "S137": -0.11, "H147": 0.07, "sum over the atoms from the gas": 0.03}, "gap_eV": {"r²SCAN+rVV10": 2.35, "HSE06-D3(BJ)": 3.04}, "dipole_e_Å": -1.29}}, "vibrations": {"method": "r²SCAN+rVV10, harmonic, with imaginary wavenumbers written as negative", "moving_atoms": "C4H11OS", "zero_point_energy_less_the_reactants_eV": 0.04, "wavenumbers_per_cm": [3628, 3093, 3091, 3083, 3048, 3035, 3025, 3014, 3004, 2995, 2525, 1504, 1490, 1488, 1481, 1463, 1396, 1374, 1330, 1327, 1309, 1256, 1235, 1138, 1110, 1061, 1026, 1012, 969, 903, 879, 771, 736, 720, 664, 535, 487, 394, 333, 259, 241, 213, 172, 149, 139, 107, 89, 73, 56, 36, 29]}, "positions_Å": "Ga90 4.55 1.57 15.40; O117 4.14 1.57 17.21; H118 4.17 0.65 17.52; O127 7.81 3.39 17.19; H128 7.13 3.24 17.88; C133 6.30 -2.42 20.48; C134 7.07 -1.10 20.47; C135 6.17 0.10 20.19; C136 6.96 1.38 20.03; S137 5.93 2.86 19.75; H138 5.51 -2.41 21.23; H139 5.83 -2.60 19.50; H140 6.96 -3.27 20.69; H141 7.86 -1.15 19.72; H142 7.57 -0.96 21.43; H143 5.59 -0.09 19.27; H144 5.43 0.21 20.99; H145 7.67 1.28 19.21; H146 7.53 1.60 20.94; H147 5.17 2.35 18.75"}, "reactions": [{"sort": "condensation of its S–H with the face's O–H group", "equation": "OH* + BuSH → SBu* + H₂O", "reacting_bonds": {"where_the_path's_search_began": "in place of an OH bonded to one Ga", "bonds_to_form": ["H147–O125", "Ga93–S137"], "bonds_to_break": ["S137–H147"], "bonds_free_to_break_or_stay": ["Ga93–O125"]}, "outcome": "One saddle was found on the path. At the path's start a proton had already moved. Driven back in DFT, that met no clear barrier. Another proposed path has a saddle 0.56 eV lower in r²SCAN+rVV10, but was passed over, as its product was poorer or its other stages higher or not found.", "doubts": ["Some of these results are doubtful; see the notes after them."], "values": [{"quantity": "barrier, from the bound molecule to the highest saddle", "eV": {"r²SCAN+rVV10": 1.09, "HSE06-D3(BJ)": 1.1, "optB88-vdW": 1.21, "rev-vdW-DF2": 1.11, "ωB97M-V": 1.34}, "agreement": "The slab's 5 methods with dispersion span 0.25 eV, or 23% of r²SCAN+rVV10's value."}, {"quantity": "energy of the highest saddle, from the reactants apart", "eV": {"r²SCAN+rVV10": 0.44, "HSE06-D3(BJ)": 0.43, "optB88-vdW": 0.46, "rev-vdW-DF2": 0.53, "ωB97M-V": 0.73}, "agreement": "The slab's 5 methods with dispersion agree on the sign, and span 0.30 eV, or 68% of r²SCAN+rVV10's value."}, {"quantity": "reaction energy with all the products on the surface, from the reactants apart", "eV": {"r²SCAN+rVV10": -0.63, "HSE06-D3(BJ)": -0.76, "optB88-vdW": -0.67, "rev-vdW-DF2": -0.57, "ωB97M-V": -0.5}, "agreement": "The slab's 5 methods with dispersion agree on the sign, and span 0.26 eV, or 41% of r²SCAN+rVV10's value."}, {"quantity": "reaction energy with the by-product in the gas, from the reactants apart", "eV": {"r²SCAN+rVV10": -0.07, "HSE06-D3(BJ)": -0.26, "optB88-vdW": -0.14, "rev-vdW-DF2": -0.07, "ωB97M-V": -0.04}, "agreement": "The slab's 5 methods with dispersion agree on the sign, and span 0.22 eV, about a value near zero."}, {"quantity": "desorption energy of the by-product, which includes the surface's relaxation afterwards, with no barrier searched for", "eV": {"r²SCAN+rVV10": 0.56, "HSE06-D3(BJ)": 0.51, "optB88-vdW": 0.53, "rev-vdW-DF2": 0.5, "ωB97M-V": 0.46}, "agreement": "The slab's 5 methods with dispersion agree on the sign, and span 0.10 eV, or 18% of r²SCAN+rVV10's value."}], "states": [{"state": "the path's start", "is": "a minimum", "energy_eV": -0.46, "lengths_Å": {"H147–O125": 1.9, "Ga93–S137": 4.59, "S137–H147": 1.36, "Ga93–O125": 1.83}, "bonded_neighbours_Å": {"Ga93": "O125 1.83, N77 1.95, N81 1.95, N80 1.96", "O125": "H126 0.98, Ga93 1.83", "S137": "H147 1.36, C136 1.83", "H147": "S137 1.36"}, "bader_charges_e": {"Ga93": 1.74, "O125": -1.28, "S137": -0.16, "H147": 0.11, "sum over the atoms from the gas": 0.04}, "gap_eV": {"r²SCAN+rVV10": 2.45, "HSE06-D3(BJ)": 3.13}, "dipole_e_Å": -1.32, "other_bonds_since_the_reactants": "O111–H123 and O129–H130 formed, and O120–H130 and O122–H123 parted"}, {"state": "the saddle", "is": "a saddle", "energy_eV": 0.44, "lengths_Å": {"H147–O125": 0.99, "Ga93–S137": 2.92, "S137–H147": 1.95, "Ga93–O125": 2.09}, "angles_deg": {"S137–H147–O125": 145, "Ga93–O125–H147": 93, "H147–S137–Ga93": 53, "O125–Ga93–S137": 66}, "imaginary_wavenumber_per_cm": 63, "bonded_neighbours_Å": {"Ga93": "N80 1.96, N77 1.98, N81 2.01, O125 2.09", "O125": "H147 0.99, H126 1.09, Ga93 2.09", "S137": "C136 1.85", "H147": "O125 0.99"}, "bader_charges_e": {"Ga93": 1.68, "O125": -1.29, "S137": -0.63, "H147": 0.59}, "gap_eV": {"r²SCAN+rVV10": 2.23, "HSE06-D3(BJ)": 2.84}, "dipole_e_Å": -1.22, "other_bonds_since_the_reactants": "O111–H123 and O129–H130 formed, and O120–H130 and O122–H123 parted"}, {"state": "the path's end", "is": "a minimum", "energy_eV": -0.63, "lengths_Å": {"H147–O125": 0.96, "Ga93–S137": 2.27, "S137–H147": 4.93, "Ga93–O125": 5.13}, "bonded_neighbours_Å": {"Ga93": "N80 1.97, N77 1.97, N81 1.97, S137 2.27", "O125": "H147 0.96, H126 1.01", "S137": "C136 1.83, Ga93 2.27", "H147": "O125 0.96"}, "bader_charges_e": {"Ga93": 1.55, "O125": -1.24, "S137": -0.54, "H147": 0.58}, "gap_eV": {"r²SCAN+rVV10": 2.44, "HSE06-D3(BJ)": 3.1}, "dipole_e_Å": -1.05, "other_bonds_since_the_reactants": "O111–H123 and O129–H130 formed, and O120–H130 and O122–H123 parted"}, {"state": "the surface after the step", "is": "a minimum", "lengths_Å": {"Ga93–S137": 2.27}, "bonded_neighbours_Å": {"Ga93": "N80 1.97, N77 1.97, N81 1.97, S137 2.27", "S137": "C136 1.83, Ga93 2.27"}, "bader_charges_e": {"Ga93": 1.55, "S137": -0.54}, "gap_eV": {"r²SCAN+rVV10": 2.58, "HSE06-D3(BJ)": 3.24}, "band_edges_from_the_vacuum_eV": {"r²SCAN+rVV10": {"highest_filled": -5.98, "lowest_empty": -3.4}, "HSE06-D3(BJ)": {"highest_filled": -6.53, "lowest_empty": -3.29}}, "dipole_e_Å": -1.17, "other_bonds_since_the_reactants": "O111–H123 and O129–H130 formed, and O120–H130 and O122–H123 parted"}, {"state": "the leaving gas", "is": "a molecule of H₂O", "lengths_Å": {"H147–O125": 0.96}, "bonded_neighbours_Å": {"O125": "H147 0.96, H126 0.96", "H147": "O125 0.96"}, "bader_charges_e": {"O125": -1.14, "H147": 0.57}, "homo_lumo_gap_eV": {"r²SCAN+rVV10": 7.22, "HSE06-D3(BJ)": 7.97}}], "vibrations_at_its_top": {"method": "r²SCAN+rVV10, harmonic, with imaginary wavenumbers written as negative", "moving_atoms": "C4H18GaO6S", "zero_point_energy_less_the_reactants_eV": 0.04, "wavenumbers_per_cm": [3741, 3721, 3492, 3337, 3159, 3100, 3094, 3083, 3053, 3041, 3018, 3012, 3006, 3000, 2960, 2721, 1708, 1687, 1634, 1570, 1523, 1498, 1497, 1483, 1479, 1471, 1404, 1364, 1363, 1324, 1300, 1256, 1251, 1236, 1216, 1189, 1115, 1083, 1070, 1056, 1051, 1011, 981, 948, 936, 929, 894, 880, 815, 805, 785, 755, 719, 696, 616, 577, 571, 557, 505, 498, 456, 449, 438, 436, 375, 338, 311, 293, 283, 262, 258, 249, 236, 223, 213, 196, 190, 182, 172, 170, 161, 155, 147, 140, 124, 102, 64, 46, 27, -78]}, "positions_Å": {"the saddle": "N77 0.91 7.94 14.81; N80 3.67 9.56 14.82; N81 0.93 11.10 14.85; Ga93 1.87 9.48 15.59; O125 2.49 8.32 17.21; H126 2.18 7.28 17.34; C133 5.22 11.91 20.49; C134 3.85 11.85 21.17; C135 2.68 11.86 20.18; C136 2.60 10.59 19.35; S137 1.15 10.60 18.19; H138 5.40 11.05 19.86; H139 5.29 12.80 19.86; H140 6.02 11.96 21.24; H141 3.74 12.70 21.84; H142 3.78 10.95 21.79; H143 1.73 11.99 20.72; H144 2.78 12.73 19.52; H145 2.49 9.73 20.01; H146 3.50 10.46 18.75; H147 1.96 8.86 17.86", "the surface after the step": "N77 0.92 7.94 14.80; N80 3.67 9.53 14.83; N81 0.91 11.12 14.77; Ga93 1.82 9.54 15.50; C133 5.29 9.48 20.51; C134 3.88 9.16 20.99; C135 2.78 9.75 20.10; C136 2.83 9.18 18.69; S137 1.45 9.89 17.71; H138 5.50 9.01 19.55; H139 5.43 10.56 20.39; H140 6.04 9.12 21.22; H141 3.74 9.55 22.00; H142 3.74 8.08 21.06; H143 1.80 9.55 20.54; H144 2.89 10.84 20.05; H145 2.71 8.10 18.70; H146 3.76 9.46 18.21"}, "notes_on_the_results": {"doubts": ["By the path's start, O120–H130 and O122–H123 parted too. The energies include that."]}}], "rates": {"about": "Rates are by transition-state theory, from each named method's energies on r²SCAN+rVV10's structures, with a value for each temperature. The spread is the range of the methods' logarithms. rev-vdW-DF2 and optB88-vdW are close kin, so their agreement shows little. Gases are ideal, with their translation, rigid rotation, symmetry number and spin. Calculated vibrations are r²SCAN+rVV10's harmonic ones, of the whole molecule and of the surface's light atoms that it engages. A small imaginary one counts as real, and any under 50 cm⁻¹ is raised to that. Every site is taken to cover 0.2 nm², to match the calculated one, to ignore its neighbours and to trap each molecule that strikes it while it's empty. Desorption follows from that by detailed balance. “At once” marks a constant over kT/h, about 10¹³ s⁻¹, where this theory fails and no spread is given. A reaction's rate is how fast an unreacted site is converted for good, if that were its only reaction. A product can fall back until its by-product leaves, or until a further step uses it up, which is assumed to take a second. Only the time that a site spends unreacted is counted, so a rate can exceed that step's. The rate includes the wait for a molecule, so it can't exceed the collisions, and methods that all reach that limit may still differ on the barrier. Tunnelling, other conformers and a weakly bound molecule's free gliding are left out, so the spread isn't the whole error. These are single steps on an ideal face, and not rates of growth.", "celsius": [150, 250, 350, 450], "gas_pressure_Pa": 10, "log10_collisions_with_a_site_per_second": [4.4, 4.4, 4.3, 4.3], "the_whole_molecule": {"vibrations": "calculated", "entropy_of_adsorption_J_per_mol_K_at_250_C_and_1_bar": -176, "desorption": {"log10_prefactor_per_second_at_250_C": 17.3, "arrhenius_activation_energy_eV_at_250_C": {"r²SCAN+rVV10": 0.55, "rev-vdW-DF2": 0.47, "optB88-vdW": 0.64, "HSE06-D3(BJ)": 0.56, "ωB97M-V": 0.5}, "log10_rate_constant_per_second": {"r²SCAN+rVV10": [10.8, 12.1, 12.9, "at once"], "rev-vdW-DF2": [11.7, 12.8, "at once", "at once"], "optB88-vdW": [9.7, 11.2, 12.2, 12.8], "HSE06-D3(BJ)": [10.6, 11.9, 12.8, "at once"], "ωB97M-V": [11.4, 12.5, "at once", "at once"], "spread": [2.0, 1.6, null, null]}}, "log10_share_of_sites_taken_if_it_did_not_react": {"r²SCAN+rVV10": [-6.4, -7.7, -8.6, -9.2], "rev-vdW-DF2": [-7.2, -8.4, -9.2, -9.7], "optB88-vdW": [-5.3, -6.8, -7.8, -8.5], "HSE06-D3(BJ)": [-6.2, -7.5, -8.4, -9.1], "ωB97M-V": [-7.0, -8.2, -9.0, -9.5], "spread": [1.9, 1.6, 1.4, 1.2]}}, "reactions": [{"equation": "OH* + BuSH → SBu* + H₂O", "vibrations": "calculated", "over_its_transition_state_from_the_bound_molecule": {"log10_prefactor_per_second_at_250_C": 10.6, "arrhenius_activation_energy_eV_at_250_C": {"r²SCAN+rVV10": 1.03, "rev-vdW-DF2": 1.05, "optB88-vdW": 1.15, "HSE06-D3(BJ)": 1.04, "ωB97M-V": 1.28}, "log10_rate_constant_per_second": {"r²SCAN+rVV10": [-1.8, 0.6, 2.2, 3.3], "rev-vdW-DF2": [-2.0, 0.4, 2.0, 3.2], "optB88-vdW": [-3.1, -0.5, 1.3, 2.6], "HSE06-D3(BJ)": [-1.9, 0.5, 2.1, 3.3], "ωB97M-V": [-4.7, -1.8, 0.2, 1.6], "spread": [2.9, 2.4, 2.0, 1.7]}}, "log10_reverse_rate_constant_per_second": {"r²SCAN+rVV10": [0.1, 2.3, 3.8, 4.9], "rev-vdW-DF2": [-0.3, 2.0, 3.6, 4.7], "optB88-vdW": [-0.7, 1.7, 3.3, 4.5], "HSE06-D3(BJ)": [-1.4, 1.1, 2.8, 4.0], "ωB97M-V": [-1.8, 0.8, 2.5, 3.8], "spread": [1.9, 1.5, 1.3, 1.1]}, "desorption_of_its_by_product": {"log10_prefactor_per_second_at_250_C": 16.6, "arrhenius_activation_energy_eV_at_250_C": {"r²SCAN+rVV10": 0.49, "rev-vdW-DF2": 0.43, "optB88-vdW": 0.46, "HSE06-D3(BJ)": 0.43, "ωB97M-V": 0.39}, "log10_rate_constant_per_second": {"r²SCAN+rVV10": [10.7, 11.9, 12.6, 13.1], "rev-vdW-DF2": [11.5, 12.5, "at once", "at once"], "optB88-vdW": [11.1, 12.1, 12.8, "at once"], "HSE06-D3(BJ)": [11.4, 12.4, 13.1, "at once"], "ωB97M-V": [12.0, 12.9, "at once", "at once"], "spread": [1.3, 1.0, null, null]}}, "log10_chance_that_a_colliding_molecule_reacts_before_it_leaves": {"r²SCAN+rVV10": [-12.6, -11.5, -10.7, -10.2], "rev-vdW-DF2": [-13.7, -12.4, -11.5, -10.8], "optB88-vdW": [-12.8, -11.7, -10.9, -10.3], "HSE06-D3(BJ)": [-12.5, -11.4, -10.7, -10.1], "ωB97M-V": [-16.1, -14.3, -13.1, -12.2], "spread": [3.6, 2.9, 2.4, 2.1]}, "log10_rate_per_site_per_second": {"r²SCAN+rVV10": [-8.2, -7.1, -6.4, -5.8], "rev-vdW-DF2": [-9.2, -8.0, -7.1, -6.5], "optB88-vdW": [-8.4, -7.3, -6.5, -6.0], "HSE06-D3(BJ)": [-8.1, -7.0, -6.3, -5.8], "ωB97M-V": [-11.6, -9.9, -8.7, -7.9], "spread": [3.5, 2.9, 2.4, 2.1]}}]}, "run_times": ["placing of the adsorbate's starts, by geometry alone: 4 s on 4 vCPUs (Intel Xeon).", "relaxations with a learned potential, and not DFT, 2 runs (147 atoms): 2 to 37 s each on one shared H100.", "anneals by molecular dynamics, and relaxations with a learned potential, and not DFT, 2 runs (144 to 147 atoms): 37 to 54 s each on one shared H100.", "search for poses with the learned potential PET-MAD-S 1.6.0 and D3 (147 atoms): 1,859 s on 16 vCPUs (AMD EPYC).", "r²SCAN+rVV10 relaxation, with the learned potential PET-MAD choosing the steps, 11 runs (132 to 147 atoms): 88 to 378 s each on 16 vCPUs (AMD EPYC, Intel Xeon).", "r²SCAN+rVV10 single point, with a search for lower electronic states, 9 runs (132 to 147 atoms): 147 to 556 s each on 16 vCPUs (AMD EPYC, Intel Xeon).", "r²SCAN+rVV10 relaxation of a molecule in the DFT code, with the learned potential PET-MAD choosing the steps, 2 runs (3 to 15 atoms): 25 to 47 s each on 8 vCPUs (AMD EPYC, Intel Xeon).", "r²SCAN+rVV10 single point of a molecule in the DFT code, with a search for lower electronic states, 2 runs (3 to 15 atoms): 36 to 45 s each on 8 vCPUs (AMD EPYC, Intel Xeon).", "search for the step's paths with the learned potential PET-MAD and D3(BJ) (147 atoms): 7,776 s on 16 vCPUs (AMD EPYC).", "first guesses at the step's saddles with the learned potential PET-MAD and D3(BJ) (147 atoms): 991 s on 16 vCPUs (AMD EPYC).", "searches for saddles and their ends with a learned potential, and not DFT, 3 runs (147 atoms): 50 to 457 s each on one shared H100.", "turning groups about their bonds, with no energies: 3 s on 4 vCPUs (Intel Xeon).", "checks of the proposed structures with the learned potential PET-MAD and D3(BJ) (147 atoms): 518 s on 8 vCPUs (AMD EPYC).", "r²SCAN+rVV10 search for saddles and their ends in the DFT code, with the learned potential PET-MAD choosing the steps (147 atoms): 1,406 s on 32 vCPUs (AMD EPYC).", "rev-vdW-DF2 single point of a molecule in the DFT code, with a search for lower electronic states, 2 runs (3 to 15 atoms): 18 to 30 s each on 8 vCPUs (AMD EPYC, Intel Xeon).", "optB88-vdW single point of a molecule in the DFT code, with a search for lower electronic states, 2 runs (3 to 15 atoms): 18 to 32 s each on 8 vCPUs (AMD EPYC, Intel Xeon).", "HSE06-D3(BJ) single point of a molecule in the DFT code, with a search for lower electronic states, 2 runs (3 to 15 atoms): 21 to 34 s each on 8 vCPUs (AMD EPYC, Intel Xeon).", "ωB97M-V single point of a molecule in the DFT code, with a search for lower electronic states, 2 runs (3 to 15 atoms): 61 to 98 s each on 8 vCPUs (AMD EPYC, Intel Xeon).", "rev-vdW-DF2 single point, with a search for lower electronic states, 2 runs (132 to 147 atoms): 108 to 359 s each on 16 vCPUs (AMD EPYC, Intel Xeon).", "optB88-vdW single point, with a search for lower electronic states, 2 runs (132 to 147 atoms): 126 to 134 s each on 16 vCPUs (AMD EPYC).", "HSE06-D3(BJ) single point, with a search for lower electronic states, 2 runs (132 to 147 atoms): 857 to 2,560 s each on 16 vCPUs (AMD EPYC, Intel Xeon).", "a run of the DFT code that needed more memory, 3 runs (132 to 147 atoms): 2,426 to 3,776 s each on 16 vCPUs (Intel Xeon).", "ωB97M-V single point, with a search for lower electronic states, 2 runs (132 to 147 atoms): 1,571 to 3,789 s each on 32 vCPUs (AMD EPYC, Intel Xeon).", "rev-vdW-DF2 single points on 4 structures in the DFT code, with a search for lower electronic states (147 atoms): 840 s on 16 vCPUs (Intel Xeon).", "optB88-vdW single points on 4 structures in the DFT code, with a search for lower electronic states (147 atoms): 833 s on 16 vCPUs (Intel Xeon).", "HSE06-D3(BJ) single points on 4 structures in the DFT code, with a search for lower electronic states (147 atoms): 7,141 s on 16 vCPUs (Intel Xeon).", "ωB97M-V single points on 4 structures in the DFT code, with a search for lower electronic states (147 atoms): 7,626 s on 32 vCPUs (AMD EPYC).", "r²SCAN+rVV10 force constants by finite differences in the DFT code, 15 runs (132 to 147 atoms): 240 to 5,507 s each on 16 vCPUs (AMD EPYC, Intel Xeon).", "r²SCAN+rVV10 force constants by finite differences in the DFT code, 2 runs (3 to 15 atoms): 51 to 478 s each on 8 vCPUs (AMD EPYC).", "r²SCAN+rVV10 search for saddles and their ends in the DFT code, with the learned potential PET-MAD choosing the steps (147 atoms): 756 s on 16 vCPUs (AMD EPYC)."]}